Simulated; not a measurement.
{"formula": "Bi2Fe4O9", "space_group": "Pbam", "property": "relaxed structure and ground state", "method": {"name": "rev-vdW-DF2", "program": "VASP 6.6.1", "in_general": "The crystal is relaxed with density functional theory in VASP, a plane-wave PAW code, using rev-vdW-DF2, a nonlocal van der Waals functional, with spin. DFT starts from a learned potential's guess (PET-MAD or PET-OMat) where that lies near the starting structure, and from the starting structure too where the guess goes far. A few collinear magnetic orders are tried wherever a moment survives, and the relaxation keeps the starting symmetry unless such an order lowers it. All this is at 0 K, for perfectly ordered crystals, without zero-point energy, spin–orbit coupling or a Hubbard U. VASP gives the energies, forces and stresses, and our own optimiser moves the atoms and the cell, with the stress corrected for the finite cutoff.", "caveats": ["Spin–orbit coupling, which is left out, may narrow or close this gap. In our tests on 266 insulators with bismuth, pooled over methods from PBE and r²SCAN to hybrids and G₀W₀, it took 0.45 eV off the gap in the median, and up to 1.7.", "This functional's exchange is a GGA's, which makes a magnetic insulator's gap far too narrow, or closes it. In our test rev-vdW-DF2 gave NiCl₂ 1.0 eV, where HSE06 gave 4.2."]}, "notes": ["This functional's exchange is a GGA's, which makes a magnetic insulator's gap far too narrow, or closes it. In our test rev-vdW-DF2 gave NiCl₂ 1.0 eV, where HSE06 gave 4.2."], "values": {"volume_Å3_per_atom": 13.48, "density_g_per_cm3": 6.45, "formation_energy_eV_per_atom": -1.359, "band_gap_eV": 0.58, "least_direct_gap_eV": 0.59, "magnetic_order": "antiferromagnetic", "net_spin_moment_μB_per_formula_unit": 0.0, "largest_atomic_spin_moment_μB": 3.45}, "structure": {"cell": {"a": 7.97, "b": 8.491, "c": 5.975}, "sites": [["Bi", "4g", 0.1748, 0.3266, 0], ["Fe", "4e", 0, 0, 0.2607], ["Fe", "4h", 0.1506, 0.664, 0.5], ["O", "2d", 0, 0.5, 0.5], ["O", "4g", 0.1534, 0.0686, 0], ["O", "4h", 0.1361, 0.093, 0.5], ["O", "8i", 0.127, 0.7962, 0.2453]], "relaxed_in": "rev-vdW-DF2", "starting_structure": "a measured one from the Crystallography Open Database", "before_relaxation": {"space_group": "Pbam", "cell": {"a": 7.905, "b": 8.428, "c": 6.005}, "sites": [["Bi", "4g", 0.1761, 0.3285, 0], ["Fe", "4e", 0, 0, 0.257], ["Fe", "4h", 0.149, 0.666, 0.5], ["O", "2d", 0, 0.5, 0.5], ["O", "4g", 0.143, 0.085, 0], ["O", "4h", 0.137, 0.082, 0.5], ["O", "8i", 0.127, 0.802, 0.243]]}}, "measured": ["Measured at an unlisted temperature: a = 7.905 Å, b = 8.428 Å and c = 6.005 Å (Niizeki and Wachi, Zeitschrift für Kristallographie 127, 173, 1968; COD 9008148). The relaxed volume is 1.1% larger. In the measured cell, the relaxed fractional coordinates put every atom within 0.17 Å of its measured place."], "notes_on_the_results": {"notes": ["Relaxed Bi₂Fe₄O₉: space group Pbam, 30 atoms in the primitive cell, 13.48 Å³ per atom, 6.45 g/cm³", "Neighbours: Bi has 6 O (3 at 2.17 to 2.20, 1 at 2.47 and 2 at 3.00 Å) [4 more O at 3.60 to 3.61 Å]. Fe1 has 6 O (2 at 1.96, 2 at 2.01 and 2 at 2.06 Å) [FeO₆ octahedron, angles 82 to 96°]. Fe2 has 4 O (1 at 1.80, 1 at 1.84 and 2 at 1.90 Å) [FeO₄ tetrahedron, angles 106 to 112°]. O1 has 2 Fe at 1.84 Å (180° apart). O2 has 2 Fe at 2.06 Å and 2 Bi at 2.20 and 2.47 Å. O3 has 3 Fe (1 at 1.80 and 2 at 1.96 Å). O4 has 2 Fe at 1.90 and 2.01 Å and 2 Bi at 2.17 and 3.00 Å. The shortest Fe–Fe distance is 2.86 Å and Bi–Fe 3.36 Å.", "DFT ends in this structure both from the starting structure and from a learned potential's guess.", "Formation energy: −1.359 eV per atom, from rhombohedral Bi (space group R-3m), ferromagnetic bcc Fe (space group Im-3m) and O₂ molecules.", "Magnetism: antiferromagnetic, with no net moment. Spins are parallel out to 2.86 Å, and opposed in all of the Fe1–Fe1 pairs at 3.12 Å and in all of the Fe1–Fe2 pairs at 3.41 Å. The spins form alternating (001) layers, 1.4 to 3.1 Å apart. The pairs that O bridges at over 140° are Fe–O–Fe at 3.68 Å (180°), all parallel. The moments within atomic spheres, whose radii are about 0.4 of each atom's shortest bond and so grow with it, are Fe1 ±3.45, Fe2 ±3.22, O1 ±0.34, O4 ±0.05 μB.", "This is the lowest state found from 44 collinear starts. On one structure close to the final one, rougher runs with fewer k-points give the states these energies in meV per Fe, by the share of pairs that are opposed: this order (none of Fe1–Fe1 at 2.86 Å, all at 3.11 Å, all of Fe1–Fe2 at 3.42 Å and none of Fe2–Fe2 at 3.68 Å), −344; none of Fe1–Fe1 at 2.86 Å, none at 3.11 Å, all of Fe1–Fe2 at 3.42 Å and none of Fe2–Fe2 at 3.68 Å, −328; all of Fe1–Fe1 at 2.86 Å, all at 3.11 Å, half of Fe1–Fe2 at 3.42 Å and all of Fe2–Fe2 at 3.68 Å, −274; parallel (1.3 to 3.3 μB on Fe), 0. With each relaxed and with the full k-points, this state lies 189 meV per Fe below parallel spins. The list leaves out further states, from −206 up. In the list, the state at 0 is a metal.", "Band gap (rev-vdW-DF2): 0.58 eV, indirect. The least direct gap is 0.59 eV. That is in the zone of the magnetic cell, which is twice as large as the crystal's primitive cell and folds its bands. Spin–orbit coupling, which is left out, may narrow or close this gap. In our tests on 266 insulators with bismuth, pooled over methods from PBE and r²SCAN to hybrids and G₀W₀, it took 0.45 eV off the gap in the median, and up to 1.7."]}, "run_times": {"this_calculation": ["The learned potential PET-OMat, first guess at the structure, which DFT may not use (30 atoms): 10 s on 4 vCPUs (AMD EPYC).", "VASP, rev-vdW-DF2 single point, 55 runs: from 3.6 min (30 atoms, 3×3×3 k-mesh, spin-polarised, light settings) to 7.3 h (60 atoms, 24 k-points, spin-polarised, light settings) on 32 vCPUs, summing to 23 h.", "The learned potential PET-OMat, finite-difference Hessian to precondition DFT's relaxation, 10 runs: from 8 s (30 atoms) to 19 s (60 atoms) on 4 vCPUs (AMD EPYC), summing to 2.4 min.", "VASP, rev-vdW-DF2 relaxation, 10 runs (spin-polarised): from 18 min (30 atoms, 54 k-points, 4 steps) to 7.0 h (30 atoms, 54 k-points, 12 steps) on 32 vCPUs, summing to 20 h.", "VASP, rev-vdW-DF2 single point with band energies (60 atoms, 24 k-points, bands at 81 k-points, spin-polarised): 5.9 h on 32 vCPUs (AMD EPYC).", "Together these used 1573 vCPU-hours."]}}